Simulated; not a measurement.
{"series": "Guests put into the same voids of amorphous NbN, in which only the guest changes", "guest": "W", "host": "amorphous NbN", "what": "One extra W atom, put in turn into each cell's roomiest void and the roomiest that lies 4.5 Å or more from that, and the lowest way that was found out of the place in which it comes to rest. That can be the site of a host atom, which it has pushed away. These are single hops, often uphill or with neighbours moving too, and not a path across the film.", "method": "Plane-wave PAW DFT in our DFT code, in neutral cells at the host's own lattice, with a Gaussian smearing of 0.1 eV and no vibrational terms. r²SCAN relaxed the atoms to about 0.025 eV/Å, and ran climbing-image elastic bands to 0.06, at the one k-point (¼, ¼, ¼) and without the program's default test that a top has only one unstable direction. Its energies are single points with a search for lower electronic states, on a shifted 2×2×2 mesh, with a smooth cutoff centred on 510 eV, and are extrapolated to no smearing. PBEsol and RPBE have the same structures, scaled to the host's volume in that functional, with no relaxation or search of their own, so a very low barrier can come out negative. They start from r²SCAN's state, or for a foreign guest from V to Ni afresh, with a moment on it.", "search": "The learned potential PET-MAD-S 1.6 let the guest fall, up to six times, to any lower state that it found within 2 Å or behind a barrier under 0.3 eV. It then pulled it in up to 16 directions until it rested in a well 2 Å or more away, and relaxed up to six of those paths. r²SCAN ran up to four of the lowest. From r²SCAN's start, another learned potential then made bands to up to 32 points around the guest, and r²SCAN ran up to three of the lowest. Where r²SCAN met a lower start, both searches proposed again from there, for up to six rounds in all. r²SCAN's lowest band from the last start that moves the guest 1.8 Å or more is given, with any that ends in a well preferred. In 1 of the voids a like guest's result pointed to a much lower path or site, so its path, or its whole structure with this guest in its place, was tried too, with more rounds from any lower start. ", "definitions": "The solution energy is the cell's with the guest, less the host's and that of an atom of the guest's element. Where the host relaxed to a lower state once the guest was taken out, that state is the reference (host_settled_by_eV). The barrier is the path's top over its start, and the top over the element is the sum of those two. Any settling of the glass along the path counts in its top and end. An element's reference is its crystal, relaxed in each functional: body-centred cubic W. A rate is (kT/h) exp(−barrier/kT), with that prefactor assumed, for a guest that is already at the start. It ignores the hop back, and so is no rate of diffusion. Neighbours lie within 0.45 Å of the sum of the two covalent radii. Charges and volumes are Bader's, and are null where the program warned of unstable basins at or beside the guest, and for Be, whose charges proved erratic. Moments are Hirshfeld's, and in a host that is otherwise no magnet a small one on the cell alone may be an artefact. atoms_near lists those within 3.6 Å of the guest, by their x, y and z from it in Å. band is at the one k-point, and gives each image's distance of the guest from its start in Å, and its energy in eV. Of the other bands, an unfinished one was usually stopped as too high, so its top is no saddle, and one to no well ends under 0.05 eV below its top. band's_warnings are the program's own codes. estimated_change_at_a_relaxed_volume_eV comes from the pressures and the bulk modulus, and isn't included in any value.", "lab_check": "This missed its check. It rests on three loose measurements of Cu's activation energy, with a mark of 25% on average. The last probably includes the energy of solution, and our mean top over the element is 58% under it. We found no value that we could use for amorphous Ta–N, Ta–Si–N, Ti–Si–N, W–N or a carbide. In 32 scored cases in metallic glasses the same barrier was on average 53% off, and too low in all. So these single hops' barriers and rates shouldn't be taken for those of long-range diffusion. No solution energy was checked.", "known_errors": "Sites differ, so in nitrides and carbides a case's mean solution energy has a standard error of about 0.24 eV (34% of its typical size), and its mean barrier one of 0.23 eV (18%). In other hosts those are 0.16 eV (26%) and 0.18 eV (16%). A missed path leaves a barrier too high, and a missed site leaves a solution energy too high and usually its barrier too low. A settling of the glass that no run exposed counts as binding, and leaves a solution energy too low. The later rounds of the search lowered the first round's top by over 0.1 eV in 161 of 791 voids. In 5% of hops the motion across the top is chiefly the host's, so the barrier of the guest's own step may differ. In 15 cases, a search twice as hard from another seed moved 90 solution energies by a mean of 0.24 eV (31% of their mean size): 22 down and 14 up by over 0.1 eV, and at worst by 2.0. It moved 88 barriers by a mean of 0.29 eV (22% of their mean size): 22 down and 24 up by over 0.1 eV, and at worst by 2.5. It moved those 15 cases' mean barriers by a mean of 0.16 eV (12% of their mean size). Going from the one k-point to the mesh moved 1309 barriers of voids and vacancies by a mean of 0.05 eV (5% of their mean size), and a 3×3×3 mesh then moved 16 voids' barriers by a mean of 0.02 eV (1% of their mean size). VASP's r²SCAN, on the same structures, differed from 23 barriers by a mean of 0.005 eV (0.5% of their mean size). The test of a top's order left 13 voids' barriers unchanged, 12 of them in metallic glasses. Three more, in trial cells of nitrides, gave no comparison, as the repeat found a lower start. No larger cell was tried.", "the_host": {"cells": "3 periodic cells with no surface, chosen from four or five for a low energy and no strong Bragg peak, though so small a cell can be partly ordered or demixed. Learned potentials quenched them from the melt (NEP89, under 1 GPa, at about 100 K/ps; PET-MAD-S 1.6 at about 200 K/ps), with springs to keep hot anions from pairing. The learned PET-MAD-S 1.6 annealed each briefly and kept whichever of 500 or more local disturbances, swaps of unlike atoms among them, lowered it, and r²SCAN relaxed it to about zero stress. Such a glass can still settle further, and a deposited film can be more porous, less pure or crystalline.", "atoms_in_a_cell": {"N": 56, "Nb": 56}, "in_r²SCAN_without_spin": {"density_g_cm3": 7.47, "one_cell's_rough_bulk_modulus_GPa": 240, "states_at_the_Fermi_level_per_eV_and_atom": 0.36, "mean_Bader_charges_e": {"N": -1.64, "Nb": 1.64}}}, "over_the_voids": {"solution_energy_eV": {"count": 6, "mean": {"PBEsol": 0.77, "RPBE": 1.31}, "r²SCAN's_range": [0.56], "r²SCAN's_standard_error": 0.21, "methods'_agreement_beyond_0.05_eV": {"on_each_member's_sign": {"agree": 6, "disagree": 0}, "on_each_pair's_order": {"agree": 11, "disagree": 3, "too_close_to_tell": 1}}}, "barrier_eV": {"count": 6, "mean": {"r²SCAN": 1.97, "PBEsol": 2.0, "RPBE": 1.79}, "r²SCAN's_standard_error": 0.41, "methods'_agreement_beyond_0.05_eV": {"on_each_member's_sign": {"agree": 6, "disagree": 0}, "on_each_pair's_order": {"agree": 11, "disagree": 2, "too_close_to_tell": 2}}}, "top_over_the_element_eV": {"count": 6, "mean": {"r²SCAN": 3.26, "PBEsol": 2.78, "RPBE": 3.1}, "r²SCAN's_standard_error": 0.31, "methods'_agreement_beyond_0.05_eV": {"on_each_member's_sign": {"agree": 6, "disagree": 0}, "on_each_pair's_order": {"agree": 14, "disagree": 1}}}}, "voids": [{"cell": 1, "solution_energy_eV": {"r²SCAN": 0.56, "PBEsol": 0.26, "RPBE": 0.77}, "barrier_eV": {"r²SCAN": 2.73, "PBEsol": 2.38, "RPBE": 2.45}, "top_over_the_element_eV": {"r²SCAN": 3.29, "PBEsol": 2.65, "RPBE": 3.23}, "end_over_start_eV": {"r²SCAN": 2.39, "PBEsol": 1.95, "RPBE": 2.14}, "log10_of_the_hop's_rate_per_s": {"100 °C": {"r²SCAN": -24.0, "PBEsol": -19.3, "RPBE": -20.3, "spread": 4.7}, "400 °C": {"r²SCAN": -7.3, "PBEsol": -4.7, "RPBE": -5.2, "spread": 2.6}}, "in_r²SCAN": {"start's_distance_from_the_void_Å": 0.5, "at_the_start": {"neighbours": {"N": {"count": 5, "shortest_Å": 2.03, "mean_Å": 2.16}, "Nb": {"count": 10, "shortest_Å": 2.7, "mean_Å": 2.99}}, "charge_e": 1.03, "volume_Å³": 13.4, "moment_μB": 0.0}, "host_atoms_displaced_over_1_Å_at_the_start": {}, "rise_in_the_cell's_pressure_on_insertion_GPa": 0.99, "estimated_change_at_a_relaxed_volume_eV": {"solution_energy": -0.02, "barrier": -0.02}, "at_the_top": {"neighbours": {"N": {"count": 4, "shortest_Å": 2.0, "mean_Å": 2.1}, "Nb": {"count": 10, "shortest_Å": 2.62, "mean_Å": 3.15}}, "charge_e": 1.07, "volume_Å³": 15.9, "moment_μB": 0.0}, "moving_most_across_the_top": "N, 2.0 Å from the guest", "at_the_end": {"neighbours": {"N": {"count": 5, "shortest_Å": 2.07, "mean_Å": 2.21}, "Nb": {"count": 9, "shortest_Å": 2.65, "mean_Å": 3.02}}, "charge_e": 0.97, "volume_Å³": 15.0, "moment_μB": 0.0}, "jump_Å": 2.34, "neighbours_left_behind": 8, "other_atoms_that_moved_over_1_Å": ["N 2.5", "Nb 1.7", "N 1.1"], "band": [[0.0, 0.0], [0.1, 0.84], [0.1, 1.3], [0.1, 0.61], [0.1, 1.21], [0.8, 2.12], [1.2, 1.92], [1.4, 2.09], [1.9, 2.72], [2.2, 2.51], [2.3, 2.31]], "other_bands'_tops_eV": ["2.76", "3.99 (unfinished)", "5.47 (unfinished)"], "moved_with_spin": false, "rise_in_the_cell's_pressure_from_start_to_top_GPa": 0.42}}, {"cell": 1, "solution_energy_eV": {"PBEsol": 0.83, "RPBE": 1.25}, "barrier_eV": {"PBEsol": 3.26, "RPBE": 2.88}, "top_over_the_element_eV": {"PBEsol": 4.1, "RPBE": 4.12}, "end_over_start_eV": {"PBEsol": -0.12, "RPBE": 0.01}, "log10_of_the_hop's_rate_per_s": {"100 °C": {"r²SCAN": -31.8, "PBEsol": -31.2, "RPBE": -26.0, "spread": 5.8}, "400 °C": {"r²SCAN": -11.6, "PBEsol": -11.3, "RPBE": -8.4, "spread": 3.2}}, "in_r²SCAN": {"start's_distance_from_the_void_Å": 0.2, "at_the_start": {"neighbours": {"N": {"count": 4, "shortest_Å": 2.01, "mean_Å": 2.1}, "Nb": {"count": 10, "shortest_Å": 2.75, "mean_Å": 2.97}}, "charge_e": 0.96, "volume_Å³": 13.5, "moment_μB": 0.0}, "host_atoms_displaced_over_1_Å_at_the_start": {}, "rise_in_the_cell's_pressure_on_insertion_GPa": 1.98, "estimated_change_at_a_relaxed_volume_eV": {"solution_energy": -0.07, "barrier": -0.15}, "at_the_top": {"neighbours": {"N": {"count": 5, "shortest_Å": 1.99, "mean_Å": 2.21}, "Nb": {"count": 8, "shortest_Å": 2.57, "mean_Å": 3.09}}, "charge_e": 1.42, "volume_Å³": 13.6, "moment_μB": 0.0}, "moving_most_across_the_top": "the guest", "at_the_end": {"neighbours": {"N": {"count": 6, "shortest_Å": 2.08, "mean_Å": 2.16}, "Nb": {"count": 10, "shortest_Å": 2.82, "mean_Å": 3.21}}, "charge_e": 1.75, "volume_Å³": 12.1, "moment_μB": 0.0}, "jump_Å": 2.86, "neighbours_left_behind": 8, "other_atoms_that_moved_over_1_Å": ["Nb 2.7"], "band": [[0.0, 0.0], [0.3, 2.94], [0.3, 2.07], [0.5, 2.15], [1.2, 3.02], [2.0, 3.37], [2.9, -0.11]], "other_bands'_tops_eV": ["3.70", "3.94", "4.53 (unfinished)", "4.77 (unfinished)", "4.90 (unfinished)"], "moved_with_spin": false, "rise_in_the_cell's_pressure_from_start_to_top_GPa": 1.53}}, {"cell": 2, "doubts": ["Some of these results are doubtful; see the notes after them."], "barrier_eV": {"PBEsol": 1.38, "RPBE": 0.94}, "end_over_start_eV": {"PBEsol": 0.68, "RPBE": 0.3}, "log10_of_the_hop's_rate_per_s": {"100 °C": {"r²SCAN": -1.2, "PBEsol": -5.7, "RPBE": 0.2, "spread": 5.9}, "400 °C": {"r²SCAN": 5.3, "PBEsol": 2.8, "RPBE": 6.1, "spread": 3.3}}, "host_settled_by_eV": {"r²SCAN": 0.34}, "in_r²SCAN": {"start's_distance_from_the_void_Å": 0.2, "at_the_start": {"neighbours": {"N": {"count": 6, "shortest_Å": 2.16, "mean_Å": 2.27}, "Nb": {"count": 9, "shortest_Å": 2.71, "mean_Å": 3.08}}, "charge_e": 1.46, "volume_Å³": 13.3, "moment_μB": 0.0}, "host_atoms_displaced_over_1_Å_at_the_start": {}, "rise_in_the_cell's_pressure_on_insertion_GPa": 0.11, "estimated_change_at_a_relaxed_volume_eV": {"solution_energy": 0.0, "barrier": -0.08}, "at_the_top": {"neighbours": {"N": {"count": 3, "shortest_Å": 1.94, "mean_Å": 2.0}, "Nb": {"count": 7, "shortest_Å": 2.61, "mean_Å": 3.0}}, "charge_e": 0.89, "volume_Å³": 16.3, "moment_μB": 0.0}, "moving_most_across_the_top": "the guest", "at_the_end": {"neighbours": {"N": {"count": 3, "shortest_Å": 1.97, "mean_Å": 2.1}, "Nb": {"count": 9, "shortest_Å": 2.64, "mean_Å": 3.05}}, "charge_e": 0.67, "volume_Å³": 17.0, "moment_μB": 0.0}, "jump_Å": 2.37, "neighbours_left_behind": 9, "other_atoms_that_moved_over_1_Å": ["Nb 1.7", "Nb 1.0"], "band": [[0.0, 0.0], [0.6, 0.38], [0.8, 0.6], [1.2, 0.47], [1.6, 1.03], [1.9, 0.02], [2.2, 0.04], [2.2, 0.13], [2.4, 0.32], [2.4, 0.63], [2.4, 0.53]], "band's_warnings": ["neb_end_point"], "other_bands'_tops_eV": ["1.03", "1.41 (unfinished)", "1.57 (unfinished)", "1.66 (unfinished)", "2.37 (unfinished)"], "moved_with_spin": false, "rise_in_the_cell's_pressure_from_start_to_top_GPa": 1.76}, "notes_on_the_results": {"doubts": ["The host settled by 0.3 eV around this guest, so its cell is no longer quite the one that other guests met."]}}, {"cell": 2, "took_the_site_of_a_host_atom": "Nb", "doubts": ["Some of these results are doubtful; see the notes after them."], "solution_energy_eV": {"PBEsol": 0.7, "RPBE": 1.07}, "end_over_start_eV": {"PBEsol": 2.07, "RPBE": 1.88}, "log10_of_the_hop's_rate_per_s": {"100 °C": {"r²SCAN": -20.7, "PBEsol": -19.8, "RPBE": -17.5, "spread": 3.2}, "400 °C": {"r²SCAN": -5.5, "PBEsol": -5.0, "RPBE": -3.7, "spread": 1.8}}, "in_r²SCAN": {"start's_distance_from_the_void_Å": 2.4, "at_the_start": {"neighbours": {"N": {"count": 3, "shortest_Å": 2.04, "mean_Å": 2.1}, "Nb": {"count": 11, "shortest_Å": 2.74, "mean_Å": 3.17}}, "charge_e": 0.64, "volume_Å³": 17.5, "moment_μB": 0.0}, "host_atoms_displaced_over_1_Å_at_the_start": {"Nb": 1}, "rise_in_the_cell's_pressure_on_insertion_GPa": 1.19, "estimated_change_at_a_relaxed_volume_eV": {"solution_energy": 0.0, "barrier": -0.05}, "at_the_top": {"neighbours": {"N": {"count": 3, "shortest_Å": 1.97, "mean_Å": 2.05}, "Nb": {"count": 9, "shortest_Å": 2.67, "mean_Å": 3.15}}, "charge_e": 1.06, "volume_Å³": 17.1, "moment_μB": 0.0}, "moving_most_across_the_top": "the guest", "at_the_end": {"neighbours": {"N": {"count": 3, "shortest_Å": 1.97, "mean_Å": 2.06}, "Nb": {"count": 9, "shortest_Å": 2.69, "mean_Å": 3.05}}, "charge_e": 0.86, "volume_Å³": 16.6, "moment_μB": 0.0}, "jump_Å": 2.4, "neighbours_left_behind": 8, "other_atoms_that_moved_over_1_Å": ["Nb 1.8", "N 1.2"], "band": [[0.0, 0.0], [0.0, 0.2], [0.1, 0.48], [0.2, 1.55], [0.1, 1.39], [0.8, 1.95], [1.1, 2.24], [1.6, 2.46], [2.1, 2.07], [2.4, 1.99]], "other_bands'_tops_eV": ["2.09 (to no well)", "2.09 (to no well)", "2.76 (unfinished)", "2.79 (unfinished)", "3.17 (unfinished)"], "moved_with_spin": false, "rise_in_the_cell's_pressure_from_start_to_top_GPa": 1.23}, "notes_on_the_results": {"doubts": ["The host settled by 1.0 eV around this guest, so its cell is no longer quite the one that other guests met."]}}, {"cell": 3, "doubts": ["Some of these results are doubtful; see the notes after them."], "solution_energy_eV": {"r²SCAN": 1.52, "PBEsol": 0.78, "RPBE": 1.42}, "barrier_eV": {"r²SCAN": 1.36, "PBEsol": 1.25, "RPBE": 1.25}, "top_over_the_element_eV": {"r²SCAN": 2.88, "PBEsol": 2.03, "RPBE": 2.67}, "end_over_start_eV": {"r²SCAN": 0.5, "PBEsol": 0.61, "RPBE": 0.48}, "log10_of_the_hop's_rate_per_s": {"100 °C": {"r²SCAN": -5.5, "PBEsol": -3.9, "RPBE": -4.0, "spread": 1.6}, "400 °C": {"r²SCAN": 3.0, "PBEsol": 3.8, "RPBE": 3.8, "spread": 0.8}}, "in_r²SCAN": {"start's_distance_from_the_void_Å": 1.3, "at_the_start": {"neighbours": {"N": {"count": 3, "shortest_Å": 2.08, "mean_Å": 2.12}, "Nb": {"count": 9, "shortest_Å": 2.63, "mean_Å": 3.05}}, "charge_e": 0.49, "volume_Å³": 17.8, "moment_μB": 0.0}, "host_atoms_displaced_over_1_Å_at_the_start": {"N": 1, "Nb": 2}, "rise_in_the_cell's_pressure_on_insertion_GPa": 0.89, "estimated_change_at_a_relaxed_volume_eV": {"solution_energy": -0.02, "barrier": 0.01}, "at_the_top": {"neighbours": {"N": {"count": 4, "shortest_Å": 2.01, "mean_Å": 2.25}, "Nb": {"count": 9, "shortest_Å": 2.59, "mean_Å": 2.96}}, "charge_e": 0.62, "volume_Å³": 15.5, "moment_μB": 0.0}, "moving_most_across_the_top": "N, 4.6 Å from the guest", "at_the_end": {"neighbours": {"N": {"count": 4, "shortest_Å": 2.02, "mean_Å": 2.18}, "Nb": {"count": 10, "shortest_Å": 2.61, "mean_Å": 3.03}}, "charge_e": 0.75, "volume_Å³": 14.8, "moment_μB": 0.0}, "jump_Å": 2.88, "neighbours_left_behind": 6, "other_atoms_that_moved_over_1_Å": ["Nb 1.2", "N 1.0"], "band": [[0.0, 0.0], [0.3, 0.25], [0.7, 0.29], [1.3, 0.82], [1.7, 0.82], [1.8, 0.46], [2.0, 0.78], [2.6, 1.28], [2.7, 1.4], [2.8, 0.92], [2.9, 0.53]], "other_bands'_tops_eV": ["1.59 (unfinished)", "2.02 (unfinished)", "4.00 (unfinished)", "4.94 (unfinished)"], "moved_with_spin": false, "rise_in_the_cell's_pressure_from_start_to_top_GPa": -0.37}, "notes_on_the_results": {"doubts": ["The motion across the top is chiefly that of other atoms, so the barrier of the hopping atom's own step may differ."]}}, {"cell": 3, "doubts": ["Some of these results are doubtful; see the notes after them."], "barrier_eV": {"PBEsol": 1.34, "RPBE": 0.98}, "end_over_start_eV": {"PBEsol": 0.07, "RPBE": -0.62}, "log10_of_the_hop's_rate_per_s": {"100 °C": {"r²SCAN": 0.8, "PBEsol": -5.2, "RPBE": -0.4, "spread": 6.0}, "400 °C": {"r²SCAN": 6.4, "PBEsol": 3.1, "RPBE": 5.8, "spread": 3.3}}, "in_r²SCAN": {"start's_distance_from_the_void_Å": 0.2, "at_the_start": {"neighbours": {"N": {"count": 5, "shortest_Å": 2.01, "mean_Å": 2.17}, "Nb": {"count": 10, "shortest_Å": 2.64, "mean_Å": 2.94}}, "charge_e": 0.9, "volume_Å³": 13.7, "moment_μB": 0.0}, "host_atoms_displaced_over_1_Å_at_the_start": {}, "rise_in_the_cell's_pressure_on_insertion_GPa": 1.92, "estimated_change_at_a_relaxed_volume_eV": {"solution_energy": -0.07, "barrier": -0.09}, "at_the_top": {"neighbours": {"N": {"count": 2, "shortest_Å": 2.02, "mean_Å": 2.03}, "Nb": {"count": 9, "shortest_Å": 2.58, "mean_Å": 2.99}}, "charge_e": 0.14, "volume_Å³": 18.8, "moment_μB": 0.0}, "moving_most_across_the_top": "the guest", "at_the_end": {"neighbours": {"N": {"count": 4, "shortest_Å": 1.99, "mean_Å": 2.06}, "Nb": {"count": 9, "shortest_Å": 2.51, "mean_Å": 2.96}}, "charge_e": 0.95, "volume_Å³": 13.9, "moment_μB": 0.0}, "jump_Å": 2.84, "neighbours_left_behind": 10, "other_atoms_that_moved_over_1_Å": ["N 1.0"], "band": [[0.0, 0.0], [0.3, 0.55], [1.0], [1.4, 0.83], [2.4, -0.95], [2.5, -1.97], [2.5, -2.06], [2.6, -0.26], [2.4, -0.84], [2.7, -0.1], [2.8, -0.48]], "band's_warnings": ["neb_end_point"], "other_bands'_tops_eV": ["1.09", "1.35", "1.99 (unfinished)"], "moved_with_spin": false, "rise_in_the_cell's_pressure_from_start_to_top_GPa": 1.05}, "notes_on_the_results": {"doubts": ["Between its ends the band dips 1.6 eV below both, so the barrier isn't that of leaving the lowest state on the way."]}}], "run_times": ["a search for paths on the learned potential PET-MAD-S 1.6 (113 atoms): 2,789 s on 16 vCPUs (AMD EPYC).", "r²SCAN relaxations and elastic bands in our DFT code, for a guest in a void, 18 runs (113 atoms): 28 to 178 s each on one H100.", "searches for saddles and their ends with a learned potential, and not DFT, 8 runs (113 atoms): 84 to 172 s each on one shared H100.", "searches for lower electronic states, and single points in r²SCAN, PBEsol and RPBE, in our DFT code, 8 runs (112 to 113 atoms): 36 to 116 s each on one H100.", "a search for paths on the learned potential PET-MAD-S 1.6, 3 runs (113 atoms): 1,708 to 2,951 s each on 4 vCPUs (AMD EPYC, Intel Xeon).", "r²SCAN relaxation of an element's crystal in our DFT code (1 atoms): 9 s on 8 vCPUs (AMD EPYC).", "PBEsol relaxation of an element's crystal in our DFT code (1 atoms): 7 s on 8 vCPUs (AMD EPYC).", "RPBE relaxation of an element's crystal in our DFT code (1 atoms): 8 s on 8 vCPUs (AMD EPYC).", "searches for lower electronic states, and single points in r²SCAN, PBEsol and RPBE, in our DFT code, 3 runs (112 atoms): 28 to 33 s each on one H200."]}